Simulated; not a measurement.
{"formula": "LaYRhPd", "space_group": "Amm2", "property": "plasma frequency and Fermi velocity", "method": {"name": "r²SCAN", "program": "The DFT code and BoltzTraP2 26.3.1", "known_error": "In our tests on 28 metals, its plasma frequencies missed the measured ones by 13% in the median and were mostly too high, most of all in the magnets Fe and FeSn, at 1.7 and 2.6 times the measured."}, "notes": ["BoltzTraP2 interpolated the bands from 396 irreducible k-points. The sums over the Fermi surface are at 300 K, without spin–orbit coupling. The plasma frequency is Drude's, unscreened. All electrons are taken to have one mean free path λ, which isn't calculated. Correlations that make electrons heavier are left out."], "values": {"plasma_frequency_eV": 3.99, "rms_fermi_velocity_1e5_m_per_s": 4.82, "resistivity_times_mean_free_path_1e-16_ohm_m2": 15.6, "lowest_plasma_frequency_eV": 3.34, "highest_plasma_frequency_eV": 4.44, "resistivity_times_mean_free_path_along_best_axis_1e-16_ohm_m2": 13.5, "resistivity_times_mean_free_path_along_worst_axis_1e-16_ohm_m2": 21.7}, "structure": {"cell": {"a": 4.53, "b": 3.839, "c": 10.593}, "sites": [["La", "2a", 0, 0, 0], ["Y", "2b", 0.5, 0, 0.2806], ["Rh", "2a", 0, 0, 0.7441], ["Pd", "2b", 0.5, 0, 0.5663]], "relaxed_in": "r²SCAN", "starting_structure": "a calculated one from the Alexandria database"}, "ground_state": {"method": "r²SCAN", "program": "dft", "energy_above_hull_meV_per_atom": 31, "magnetic_order": "none"}, "notes_on_the_results": {"notes": ["The plasma frequency is 4.44 eV along a, 4.11 along b and 3.34 along c, with a root mean square of 3.99. On their own k-mesh, these sums have 0.60 states per eV and atom at the Fermi level.", "The resistivity times λ is 13.5 × 10⁻¹⁶ Ω m² along b, 13.8 along a and 21.7 along c, with a harmonic mean of 15.6."]}, "run_times": {"this_property": ["r²SCAN single point with band energies, 3 runs (4 atoms, 480 k-points): from 18 s (bands at 144 k-points) to 26 s (bands at 320 k-points) on 4 vCPUs (AMD EPYC), summing to 65 s.", "BoltzTraP2, band interpolation and Boltzmann transport, 2 runs (4 atoms, 3 bands): 4 s (144 irreducible k-points) and 4 s (396 irreducible k-points) on 4 vCPUs (AMD EPYC).", "Together these used 4.9 vCPU-minutes."]}}